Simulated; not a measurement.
{"formula": "TlBaSrYCu2O7", "space_group": "Pm", "property": "Bader charges", "method": {"name": "r²SCAN+U (U = 3 eV on Cu), with Bader's analysis of the density", "program": "our DFT code", "known_error": "In our tests on over 100 crystals, our DFT code's and VASP's mean charges of an element differed by 0.01 e in the median, and by about 0.3 e at most, in perchlorates, where our DFT code's match a calculation with all the electrons."}, "notes": ["Sites are numbered by element in the order of the structure's list, and are given only where an element's atoms differ by 0.05 e or more.", "A Bader charge is not an oxidation state: in a salt it's usually smaller, and in an alloy it also counts how the atoms share the space.", "Our own script averages the atoms' charges, and gives any maximum of the density on a bond between two like atoms of a non-metal or metalloid to those atoms.", "The values leave out spin–orbit coupling.", "The remaining notes are on the crystal's structure and ground state.", "In our tests on ten oxides and oxychlorides of divalent Cu, the gap in r²SCAN with a U missed measured ones by 0.4 eV on average, and was from 1.0 too narrow to 0.4 too wide.", "r²SCAN+U can choose the wrong magnetic order, or give one to a crystal that really has none.", "Where Cu is beyond divalent, the gap and the moments can be false: r²SCAN with a U gave both to LaCuO₃, whose films are paramagnetic metals (Wang et al., arXiv:2504.07369, 2025)."], "structure": {"cell": {"a": 3.847, "b": 3.829, "c": 12.268, "beta": 90.16}, "sites": [["Tl", "1a", 0, 0, 0], ["Ba", "1b", 0.4423, 0.5, 0.7867], ["Sr", "1b", 0.4406, 0.5, 0.2042], ["Y", "1b", 0.4401, 0.5, 0.4876], ["Cu", "1a", 0.9388, 0, 0.3532], ["Cu", "1a", 0.9412, 0, 0.6192], ["O", "1a", 0.4388, 0, 0.3701], ["O", "1a", 0.441, 0, 0.6042], ["O", "1a", 0.9143, 0, 0.1685], ["O", "1a", 0.9309, 0, 0.8299], ["O", "1b", 0.3526, 0.5, 0.0039], ["O", "1b", 0.9399, 0.5, 0.3707], ["O", "1b", 0.9418, 0.5, 0.6039]], "relaxed_in": "r²SCAN+U (U = 3 eV on Cu)", "starting_structure": "a calculated one from the Materials Project"}, "values": {"mean_charges_e": {"Tl": 1.37, "Ba": 1.56, "Sr": 1.61, "Y": 2.24, "Cu": 1.1, "O": -1.28}, "charges_of_unlike_sites_e": {"O1": -1.32, "O2": -1.3, "O3": -1.25, "O4": -1.23, "O5": -1.26, "O6": -1.32, "O7": -1.3}, "mean_basin_volumes_Å3": {"Tl": 19.1, "Ba": 22.0, "Sr": 16.5, "Y": 11.8, "Cu": 9.7, "O": 13.1}}, "ground_state": {"method": "r²SCAN+U", "program": "our DFT code", "energy_above_hull_meV_per_atom": 0, "magnetic_order": "antiferromagnetic"}, "run_times": {"this_property": ["Our DFT code, r²SCAN+U single point with Bader charges (26 atoms, 120 k-points, spin-polarised): 87 s on 16 vCPUs (Intel Xeon)."]}}